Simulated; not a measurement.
{"formula": "CuI", "space_group": "P6_3mc", "property": "band gap", "method": {"name": "HSE06, without phonons or spin–orbit coupling, but for the values that name the coupling", "program": "dft", "known_error": "In our tests on 80 compounds of Cu or Ag, HSE06 missed the measured gap by 0.35 eV on average, and was usually too narrow."}, "notes": ["The change that spin–orbit coupling makes to the gap is from HSE06 made self-consistent with it.", "The remaining notes are on the crystal's structure and ground state.", "r²SCAN binds monovalent Cu in halides too weakly against divalent Cu and the metal, by 0.3 to 0.5 eV for each Cu atom in our tests against measurement. So it makes the real CuCl, CuBr and CuI unstable, and halides with less Cu too stable."], "caution": "The crystal's structure or ground state is in some doubt; see the notes after the results.", "structure": {"cell": {"a": 4.212, "c": 6.958}, "sites": [["Cu", "2b", "1/3", "2/3", 0], ["I", "2b", "1/3", "2/3", 0.3711]], "relaxed_in": "r²SCAN+rVV10", "starting_structure": "a calculated one from the Materials Project"}, "values": {"band_gap_eV": 2.75, "gap_type": "direct", "valence_top_at": "Γ", "conduction_bottom_at": "Γ", "least_direct_gap_eV": 2.75, "band_gap_with_spin_orbit_eV": 2.52, "least_direct_gap_with_spin_orbit_eV": 2.52}, "measured": ["Measured on CuI (sphalerite, F-43m): band gap 2.95 eV (298 K, direct).", "Measured on CuI (F-43m): band gap 3.1 eV (approximate value).", "Measured on CuI (sphalerite, F-43m): band gap 3.06 eV (298 K).", "Measured on CuI (γ, zincblende, F-43m): band gap 3.12 eV (direct).", "Measured on CuI (F-43m): band gap 2.95 eV (298 K)."], "ground_state": {"method": "r²SCAN+rVV10", "program": "dft", "energy_above_hull_meV_per_atom": 28, "band_gap_eV": 1.73, "band_gap_with_spin_orbit_eV": 1.57, "magnetic_order": "none"}, "notes_on_the_results": {"notes": ["The remaining notes are on the crystal's structure and ground state.", "Another structure of this formula, one from the Materials Project in space group P3m1, lies 14 meV per atom below the crystal."]}, "run_times": {"this_property": ["HSE06 single point, 2 runs (4 atoms): 6 s (48 k-points) and 13 s (144 k-points) on 16 vCPUs (AMD EPYC).", "HSE06+SOC single point (4 atoms, 48 k-points): 25 s on 16 vCPUs (AMD EPYC).", "Together these used 12 vCPU-minutes."]}}